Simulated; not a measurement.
{"formula": "Sr3BiGaO6", "space_group": "P2_1/c", "property": "band gap under pressure", "method": {"name": "r²SCAN, from cells of slightly less and more volume with the shape and atoms relaxed, at 0 K", "program": "dft", "known_error": "In our tests of r²SCAN on nine mostly stiff crystals without moments, the gap's dE/d ln V was on average 1.0 eV from the measured one and its dE/dP 7 meV per GPa, though a soft crystal's error per GPa can be many times that."}, "notes": ["The slopes leave out spin–orbit coupling, which can change them.", "The remaining notes are on the crystal's structure and ground state.", "With spin–orbit coupling a gap in r²SCAN is usually too narrow, so it needn't be nearer the real one than the gap without."], "caution": "Some of these results are doubtful; see the notes after them.", "structure": {"cell": {"a": 5.327, "b": 23.717, "c": 7.536, "beta": 134.71}, "sites": [["Sr", "4e", 0.233, 0.1736, 0.2284], ["Sr", "4e", 0.236, 0.1744, 0.7297], ["Sr", "4e", 0.2543, 0.5574, 0.2625], ["Bi", "4e", 0.2573, 0.559, 0.7443], ["Ga", "4e", 0.2659, 0.7395, 0.2699], ["O", "4e", 0.1542, 0.063, 0.1478], ["O", "4e", 0.2333, 0.2492, 0.9795], ["O", "4e", 0.2621, 0.6571, 0.2655], ["O", "4e", 0.2662, 0.7494, 0.5202], ["O", "4e", 0.2817, 0.6462, 0.782], ["O", "4e", 0.3297, 0.052, 0.7435]], "relaxed_in": "r²SCAN", "starting_structure": "a guess, made by putting other elements into another crystal's structure, and relaxing or resizing it with learned potentials"}, "values": {"gap_slope_with_pressure_meV_per_GPa": null, "gap_slope_with_log_volume_eV": null, "least_direct_gap_slope_with_log_volume_eV": 1.98, "hydrostatic_bulk_modulus_GPa": 81.7}, "ground_state": {"method": "r²SCAN", "program": "dft", "energy_above_hull_meV_per_atom": 0, "band_gap_eV": 2.54, "band_gap_with_spin_orbit_eV": 2.31, "magnetic_order": "none"}, "notes_on_the_results": {"notes": ["With 2% less and more volume (steps of 0.02 in ln V), and the shape and atoms relaxed, the pressure changes by +1.73 and −1.54 GPa, which is a bulk modulus of 81.7 GPa. Each 1% of volume changes a by 0.26%, b by 0.48% and c by 0.28%, and the angles too.", "The r²SCAN gap changes by −81 meV when squeezed and by +70 meV when stretched. Those make no single slope, as the bottom of the conduction bands moves to another k-point when stretched. The squeezed side alone gives a dE/d ln V of 4.03 eV and the stretched side 3.51, and neither counts as a result.", "The least direct gap changes by −37 meV when squeezed and by +42 meV when stretched, so its dE/d ln V is 1.98 eV and its dE/dP is −24.2 meV per GPa.", "The remaining notes are on the crystal's structure and ground state.", "The ground state's band edges weren't searched for again with spin–orbit coupling, so its gap with that may be too wide.", "Without spin–orbit coupling, a wide gap in r²SCAN of an oxide of Bi is typically within about 10% of the measured edge of absorption."]}, "run_times": {"this_property": ["r²SCAN relaxation in a fixed cell, 7 runs (44 atoms, 60 k-points): from 56 s (1 step) to 3.3 min (5 steps) on 16 vCPUs (Intel Xeon), summing to 17 min.", "r²SCAN single point with band energies, 3 runs (44 atoms): from 22 s (15 k-points, bands at 42 k-points) to 50 s (18 k-points, bands at 41 k-points) on 16 vCPUs, summing to 1.9 min.", "Together these used 5.1 vCPU-hours."]}}